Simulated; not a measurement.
{"formula": "GaNbO4", "space_group": "C2/m", "property": "point defect", "of": {"defect": "W on Nb's site"}, "method": {"name": "DD-RSH-CAM supercell at one k-point, with the atoms held where r²SCAN left them after a search in PBEsol, and corrected for its size", "program": "VASP 6.6.1, with our DFT code for the band gap and the permittivities, and pydefect 0.10.1 for the correction", "known_error": "Seventeen donors' levels were 0.19 eV from measured ones on average, but the six deeper than 0.1 eV were 0.4 off and the worst 1.7."}, "notes": ["Charges from +1 to −1 were calculated, in a supercell of 72 atoms whose images lie 9.5 Å apart. There, at one mean-value k-point, away from Γ, VASP relaxed nine defect structures with PBEsol, and then, with r²SCAN, the best at each charge that the defect held. A relaxation stops, often at its first step in the second functional, once it is predicted to gain under 4 meV more in the first or 8 meV in the second, and that gain is counted. One that runs out of steps may have up to 50 meV left. The size correction (after Kumagai and Oba) uses a static permittivity of 11.7 to 18.9 by axis.", "VASP then ran DD-RSH-CAM on three of the defect's structures and on the perfect cell, with the atoms held. Those are the states that were stable in r²SCAN or might become so, and the hybrid hasn't tested any other charge. The valence-band top is the perfect cell's highest level, moved by r²SCAN's step from its k-point to the true top, and the gap of 6.5 eV is DD-RSH-CAM's by our DFT code. DD-RSH-CAM's share of exact exchange falls from 100% at short range to 24% at long range, which is the inverse of the crystal's electronic permittivity, and is half way between at 0.3 Å. Where a band edge is made of d levels whose shell isn't full, DD-RSH-CAM's gap can be far too wide: by 1 to 3 eV in the monoxides from MnO to NiO (Liu et al., 2020, J. Phys.: Condens. Matter 32, 015502). In our tests it is 0.7 eV too wide in TiO₂, whose shell is empty, and in LiCoO₂, whose cobalt has no moment, it is 6.5 eV where HSE06 gives 4.2.", "Where W has a partly filled d or f shell, its levels are less sure, since its structures and spins are r²SCAN's, and a hybrid too can misplace such a shell.", "Only the nearest neighbours are listed, so longer bonds may be left out.", "The remaining notes are on the crystal's structure and ground state.", "In a wide-gap oxide of Ti, V, Nb, Ta, Mo or W, the gap in r²SCAN is typically 0 to 15% below the measured edge of absorption, by our tests."], "caution": "Some of these results are doubtful; see the notes after them.", "values": {"host_band_gap_eV": 6.5, "stable_charges": null, "transition_levels": [{"charges": "+1/0", "above_valence_band_eV": 4.59, "below_conduction_band_eV": 1.91}, {"charges": "0/-1", "above_valence_band_eV": null, "below_conduction_band_eV": null}]}, "structure": {"cell": {"a": 12.491, "b": 3.795, "c": 6.622, "beta": 107.9}, "sites": [["Ga", "4i", 0.1976, 0, 0.316], ["Nb", "4i", 0.1035, 0, 0.7323], ["O", "4i", 0.0543, 0, 0.3649], ["O", "4i", 0.1379, 0, 0.0162], ["O", "4i", 0.259, 0, 0.6454], ["O", "4i", 0.3621, 0, 0.2979]], "relaxed_in": "r²SCAN", "starting_structure": "a measured one from the Crystallography Open Database"}, "ground_state": {"method": "r²SCAN", "program": "our DFT code", "energy_above_hull_meV_per_atom": 0, "magnetic_order": "none"}, "notes_on_the_results": {"notes": ["The study in r²SCAN has these doubts. At a charge of −1, but for the move of the conduction-band bottom to HSE06's, electrons are bound hardly more deeply than in the perfect crystal, if at all, and may lie on the host. So that charge isn't counted. Whether a charge more negative than 0 is stable isn't known, since that turns on an energy that this method can't give. The hybrid ran only on its structures, so a level beside a charge of −1 isn't settled here either.", "As the Fermi level rises through the gap, the defect's charge seems to go from +1 to 0, then −1. (+1/0) lies 4.59 eV above the valence-band top and 1.91 eV below the conduction-band bottom. (0/−1) isn't settled, and came out 6.39 eV above the valence-band top and 0.11 eV below the conduction-band bottom.", "Counting from the valence-band top, the study from r²SCAN's energies, in HSE06's gap of 5.1 eV, has (+1/0) at 4.12 eV; (0/−1) at 5.09 eV. That puts (+1/0) 1.00 eV and (0/−1) 0.03 eV below HSE06's conduction-band bottom. Not all of that study's levels are settled.", "At a charge of +1, it has 5 O at 1.76 to 2.10 Å, where Nb had 5 O at 1.80 to 2.19 Å. At a charge of 0, with one unpaired electron and 79% of the atoms' spin on one W, it has 5 O at 1.76 to 2.06 Å, where Nb had 5 O at 1.80 to 2.19 Å. At a charge of −1, it has 5 O at 1.76 to 2.05 Å, where Nb had 5 O at 1.80 to 2.19 Å.", "At a charge of −1, DD-RSH-CAM leaves a force of 1.4 eV/Å, net of any in the perfect cell, on an atom, so that state might gain up to some tenths of an eV by relaxing.", "The remaining notes are on the crystal's structure and ground state.", "The crystal's relaxation began in space group C2 with 12 atoms in the primitive cell, and ended within 0.03 Å of the higher symmetry of space group C2/m."]}, "run_times": {"this_property": ["Our DFT code, r²SCAN DFPT permittivity and Born charges with their ground state (12 atoms, 72 k-points, further k-points of its own for the field's response): 8 s on 16 vCPUs (AMD EPYC).", "Our DFT code, RPA@r²SCAN dielectric matrix at one q-point with its ground state (12 atoms, 4 k-points, 1,340 empty bands, 150 eV screening cutoff): 20 s on 16 vCPUs (AMD EPYC).", "Our DFT code, DD-RSH-CAM single point (12 atoms, 36 k-points): 24 s on 16 vCPUs (AMD EPYC).", "Our DFT code, DD-RSH-CAM's screened stand-in single point with band energies (12 atoms, 36 k-points, bands at 6 k-points): 53 s on 16 vCPUs (AMD EPYC).", "Our DFT code, r²SCAN single point (12 atoms, 72 k-points): 6 s on 4 vCPUs (AMD EPYC).", "Our DFT code, HSE06 single point with band energies (12 atoms, 36 k-points, bands at 6 k-points): 44 s on 16 vCPUs (AMD EPYC).", "Our DFT code, r²SCAN single point with band energies (12 atoms, 135 k-points, bands at 4 k-points): 9 s on 4 vCPUs (AMD EPYC).", "Our DFT code, r²SCAN DFPT Γ-point phonons, permittivity and Born charges with their ground state (12 atoms, 72 k-points, further k-points of its own for the field's response): 23 s on 16 vCPUs (AMD EPYC).", "pydefect, finite-size charge corrections, 11 runs: 2 to 3 s each on 4 vCPUs (AMD EPYC), summing to 27 s.", "Its runs, timed or not, include those on the perfect crystal, and the semilocal search for the defect's structures."]}}